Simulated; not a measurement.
{"formula": "Hf2NbMn", "space_group": "P4/mmm", "property": "plasma frequency and Fermi velocity", "method": {"name": "r²SCAN", "program": "The DFT code and BoltzTraP2 26.3.1", "known_error": "In our tests on 28 metals, its plasma frequencies missed the measured ones by 13% in the median and were mostly too high, most of all in the magnets Fe and FeSn, at 1.7 and 2.6 times the measured."}, "notes": ["BoltzTraP2 interpolated the bands from 330 irreducible k-points. The sums over the Fermi surface are at 300 K, without spin–orbit coupling. The plasma frequency is Drude's, unscreened. All electrons are taken to have one mean free path λ, which isn't calculated. Correlations that make electrons heavier are left out.", "These are the figures of the magnetic order that is given, and can change much with that order.", "The remaining notes are on the crystal's structure and ground state.", "A non-collinear magnetic order, of which none was calculated, may be lower.", "r²SCAN can give a metal moments that are too large, or that the real one lacks, and can choose the wrong order."], "values": {"plasma_frequency_eV": 4.35, "rms_fermi_velocity_1e5_m_per_s": 3.52, "resistivity_times_mean_free_path_1e-16_ohm_m2": 9.64, "lowest_plasma_frequency_eV": 2.43, "highest_plasma_frequency_eV": 5.04, "resistivity_times_mean_free_path_along_best_axis_1e-16_ohm_m2": 7.3, "resistivity_times_mean_free_path_along_worst_axis_1e-16_ohm_m2": 26.9}, "structure": {"cell": {"a": 3.429, "c": 6.504}, "sites": [["Hf", "2g", 0, 0, 0.252], ["Nb", "1c", 0.5, 0.5, 0], ["Mn", "1d", 0.5, 0.5, 0.5]], "relaxed_in": "r²SCAN", "starting_structure": "a calculated one from the Alexandria database"}, "ground_state": {"method": "r²SCAN", "program": "dft", "energy_above_hull_meV_per_atom": 108, "magnetic_order": "antiferromagnetic"}, "notes_on_the_results": {"notes": ["The plasma frequency is 5.04 eV in the ab plane and 2.43 along c, with a root mean square of 4.35. On their own k-mesh, these sums have 1.12 states per eV and atom at the Fermi level.", "The resistivity times λ is 7.30 × 10⁻¹⁶ Ω m² in the ab plane and 26.9 along c, with a harmonic mean of 9.64."]}, "run_times": {"this_property": ["r²SCAN single point with band energies, 5 runs (8 atoms, 1,728 k-points, spin-polarised): from 55 s (bands at 63 k-points) to 1.9 min (bands at 320 k-points) on 16 vCPUs (Intel Xeon), summing to 6.9 min.", "BoltzTraP2, band interpolation and Boltzmann transport, 3 runs (8 atoms, 22 bands): from 5 s (144 irreducible k-points) to 7 s (330 irreducible k-points) on 4 vCPUs (AMD EPYC), summing to 19 s.", "Together these used 1.9 vCPU-hours."]}}